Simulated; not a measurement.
{"what": "the N 1s XPS line at a defect", "defect": "a dangling bond on N, backed by two Si", "passivant": "H", "place": "6.6 Å into the amorphous Si₃N₄ from interface 2, Si₃N₄ under SiO₂", "stack": "SiO₂ on Si₃N₄", "model": "The clean cell has 264 atoms and is 11.3 × 11.3 Å in the plane. It repeats 14 Å of amorphous Si₃N₄ and 12 Å of amorphous SiO₂, with no vacuum. The two glasses are one small, fully bonded network, of about 2.8 g/cm³ in the nitride and 2.3 in the oxide. 7% of the nitride's atoms are H, which its band edges and permittivity leave out. The cell is one of 48 networks that were annealed by switching bonds under a model of springs, with 11 H atoms on chosen sorts of site. The learned potential PET-MAD relaxed the lowest, and r²SCAN chose among eight for a low energy, a clean gap and a usual density. The cell was aged until 47 anneals and pushes with PET-MAD proposed nothing that r²SCAN put 0.01 eV lower. r²SCAN then relaxed its atoms and its period. A real interface has many local structures, and this is only one.", "method": "XPS binding energies by ΔSCF in VASP 6.6.1, with plane waves to 420 eV and PAW potentials, in the screened hybrid HSE06, the meta-GGA r²SCAN and the GGA PBEsol, each self-consistent. A binding energy is the total energy with one core electron taken from one atom, less the ground state's, with the atoms held. The valence electrons relax about the hole. The hole is spherical and has no spin, and the other core electrons are frozen, so there are no multiplets, spin–orbit splittings, satellites or widths. The structures were relaxed beforehand in our DFT code's HSE06. The runs have the one k-point (¼, ¼, ¼). The electron leaves the cell, and the hole's periodic images are removed by this study's own solution of Komsa and Pasquarello's model, with the layers' calculated optical permittivities. That leaves a lone hole at its nearest interface, with the thick layer on each side going on for ever, and with any layer of under 8.5 Å between them as it is. No layer has free carriers. The defect has the lowest form that a search found near its site, from starts that were built by rule or proposed by learned potentials. It's named as it was built, and its bonds show what it became. Only a few of the added and near atoms have a hole. Most near ones were picked for a bond to an added atom or for the largest change of their potential in our DFT code, so they aren't typical. Each charge has the spin that a search for lower electronic states found in our DFT code, and keeps it with the hole. Of the charges that stayed at the defect, those given are up to three that HSE06 has lowest as the Fermi level crosses the gap of amorphous Si₃N₄, with the one at its top, and the neutral one of a bare O vacancy. None under −4 was tried, and those over +4 only for some impurities and added protons. The defect's own images are removed by that model too, with static permittivities, and its cell is lined up with the clean stack at the far atoms. The PAW files are H, N, O and Si_GW. VASP's warning from BRMIX comes once, as a charged cell's run starts from neutral atoms' densities, and is harmless there. Where mixing didn't settle, a run went on by direct minimisation, and any error from FEXCP is that first try's.", "known_errors": "Against measurements, this study's HSE06 values (r²SCAN's at metals) were off on average by 0.32 eV (28.4%) in 55 shifts of atoms at interfaces or defects (with the right sign in 50 of the 51 of 0.3 eV or more), 0.33 eV (12.1%) in 16 shifts between layers (with the right sign in 16 of the 16 of 0.3 eV or more) and 0.42 eV (42% of a typical shift of 1 eV) in 38 lines counted from another element's or from a metal's Fermi level. Our marks are 25% with nine right signs in ten for each of the first two groups, and 0.5 eV for the third. By those, the first misses. Without GeO₂'s values, whose miss led us to change Ge's PAW file, the first group was 0.29 eV (26.6%) off, and the first misses. 49 more measured values have no calculated one. A measured peak's assignment to a bonding is itself often inferred, and some were measured on another shell, as Ga's and Ge's 3d. As a test of the frozen core, HSE06's shifts between gas molecules were set against all-electron ΔSCF in PySCF: N 1s was, on average over 5 shifts, 0.07 eV (2%) off. In r²SCAN, a cell of twice the area moved six shifts in three clean stacks by up to 0.04 eV (4% of a shift of 1 eV), and a 4 × 4 mesh of k-points by up to 0.01. A shift between two layers includes this model's interface dipole. Its error can only be judged from the band offsets, which have the functional's own error too. In our DFT code's HSE06 its barrier for holes from amorphous Si₃N₄ into amorphous SiO₂, as a mean over its interfaces, is 0.28 eV (11%) under one laboratory's measurement. Over this study's defects the size checks average 0.02, 0.03 and 0.07 eV at charges 0, ±1 and ±2 (about 9, 3 and 6% of the initial-state changes), though far-reaching forms have none. At ±3 and ±4, where few have one, the correction for the defect's images averages 0.4 eV (25%). No higher charge has one, so those are the least sure. ", "notes": ["An unpaired electron splits the lines of the atoms that it lies on, and the values are of the mean.", "No value is given where it wasn't run, as r²SCAN's hole had drawn electrons into an empty level. That is so in HSE06 for N84 in charge +1 and N1 in charge +1.", "No value is given where the hole pulls an empty level under the filled ones, and draws electrons into it, which sudden photoemission need not do. That is so in r²SCAN and PBEsol for N84 in charge +1 and N1 in charge +1."], "conventions": "A shift is positive where the binding energy is higher, and counts from a layer's mean line in the clean stack: N 1s from that of the amorphous Si₃N₄. A mean line is that of the layer's regular inner atoms, with their mean initial state and the mean screening of up to three of them. A shift's initial-state part is that of the core's Kohn–Sham level in the ground state, and its final-state part is the rest, which comes from how the hole is screened. Each binding energy is calculated as a difference from the same line in a gas, and put on an absolute scale by the measured N 1s at 405.56 eV in NH₃ (as given in Huang, J. Chem. Theory Comput., 20, 7990, 2024). A shift uses no measured value. The valence edge of amorphous Si₃N₄ is its bulk's, at the layer's middle in the clean stack, in each functional's own bands, and a crystal's includes spin–orbit coupling. Its distance from this cell's last filled level is our DFT code's, with r²SCAN's for PBEsol. A measurement from the Fermi level is higher by that level's height over the edge. An IAO charge is an atom's charge in our DFT code's intrinsic atomic orbitals, in HSE06, without the hole. Atoms keep their numbers in the clean stack. A depth counts from the plane that divides two layers, which an interface's own atoms can lie on either side of. Both interfaces are Si₃N₄ under SiO₂. Added atoms follow the last. A change is an atom's binding energy with the defect, less its own in the clean stack. Places in Å count from the defect's centre, with z across the layers.", "mean_lines_of_the_clean_stack": [{"line": "N 1s", "layer": "amorphous Si₃N₄", "inner_atoms": 42, "of_which_a_hole_counts_in_the_mean": 3, "shift_eV": "the zero", "N 1s binding energy from the valence edge of amorphous Si₃N₄, eV": {"HSE06": 395.91, "r²SCAN": 396.47, "PBEsol": 396.85}, "standard_deviation_of_their_initial_state_shifts_in_PBEsol_eV": 0.38, "slope_of_the_layer's_initial_state_shifts_along_z_in_PBEsol_eV_per_nm": 0.0, "part of the line that is screening by the other layers, in the continuum model, eV": 0.05}], "the_same_atoms_in_the_clean_stack": [{"atom": "N84", "place": "6.7 Å into the amorphous Si₃N₄ from interface 2", "bonds_angstrom": {"H85": 1.013, "Si156": 1.672, "Si152": 1.679}, "bond_angles_degrees": [111, 117, 131], "iao_charge": -1.05, "N 1s shift, eV": {"HSE06": -0.02, "r²SCAN": 0.03, "PBEsol": -0.04}, "parts_of_PBEsol's_shift_eV": {"initial_state": -0.51, "final_state": 0.47}}, {"atom": "N1", "place": "5.1 Å into the amorphous Si₃N₄ from interface 2", "bonds_angstrom": {"Si168": 1.659, "Si152": 1.681, "Si99": 1.78}, "bond_angles_degrees": [85, 115, 138], "iao_charge": -1.18, "N 1s shift, eV": {"HSE06": -0.68, "r²SCAN": -0.68, "PBEsol": -0.61}, "parts_of_PBEsol's_shift_eV": {"initial_state": -0.8, "final_state": 0.19}}], "with_the_defect": [{"charge": "+1", "net_spin_moment_mu_B": 1, "hirshfeld_spins_in_dft's_HSE06": {"N1": 0.42, "N84": 0.27}, "Fermi levels at which our DFT code's HSE06 has it lowest of the charges that stayed at the defect, in eV over the valence edge of amorphous Si₃N₄ where that layer comes nearest, in a gap of 4.44 eV": [0.0, 0.08], "place": "6.4 Å into the amorphous Si₃N₄ from interface 2", "atoms_with_a_hole": [{"atom": "N84", "which": "0.5 Å from the defect's centre", "place": "6.6 Å into the amorphous Si₃N₄ from interface 2", "bonds_angstrom": {"H85": 1.019, "Si152": 1.703, "Si156": 1.719}, "bond_angles_degrees": [113, 118, 130], "iao_charge": -0.9}, {"atom": "N1", "which": "2.4 Å from the defect's centre", "place": "5.3 Å into the amorphous Si₃N₄ from interface 2", "bonds_angstrom": {"Si168": 1.678, "Si152": 1.715, "Si99": 1.841}, "bond_angles_degrees": [85, 119, 150], "iao_charge": -0.94}], "near_atoms_angstrom": {"H85": [0.36, 0.32, -0.17], "N84": [-0.36, -0.32, 0.17], "Si152": [-1.49, -0.73, -1.04], "Si156": [-0.31, -0.78, 1.82], "N54": [0.65, 1.41, -1.77], "N1": [-1.97, 0.92, -1.11], "N19": [1.32, -1.41, 1.79], "Si99": [-0.83, 2.15, -1.87], "N38": [-1.06, -0.7, -2.73], "Si158": [0.45, 0.04, -2.98], "N88": [-0.34, 0.32, 3.12], "N74": [-2.5, -1.95, -0.48], "N55": [-1.62, -1.86, 2.06], "N11": [3.04, 0.58, 0.94], "N66": [1.64, -1.16, -2.67], "N50": [-1.26, 3.19, -0.56], "Si165": [2.14, 2.33, -1.71], "Si118": [2.61, 2.21, 1.31], "N48": [3.21, 1.07, -1.7]}, "PBEsol's initial-state changes of the near atoms' lines, with no hole, eV": {"N84 1s": 1.47, "Si152 2p": 0.85, "Si156 2p": 0.73, "N54 1s": 0.48, "N1 1s": 1.49, "N19 1s": 0.84, "Si99 2p": 0.64, "N38 1s": 0.56, "Si158 2p": 0.47, "N88 1s": 0.57, "N74 1s": 0.55, "N55 1s": 0.52, "N11 1s": 0.4, "N66 1s": 0.4, "N50 1s": 0.59, "Si165 2p": 0.32, "Si118 2p": 0.36, "N48 1s": 0.35}}], "median minutes for one hole on 32 CPUs, with each functional starting from the last one's orbitals": {"PBEsol": 3.6, "r²SCAN": 4.3, "HSE06": 16.7}, "run_times": ["single points of the ground state in VASP, in PBEsol, then r²SCAN, then HSE06, 2 runs (264 atoms): 3,114 to 3,780 s each on 32 vCPUs (AMD EPYC, Intel Xeon).", "single points with a core hole in VASP, in PBEsol, then r²SCAN, then HSE06, 5 runs (264 atoms): 1,333 to 1,923 s each on 32 vCPUs (AMD EPYC, Intel Xeon).", "single points with a core hole in VASP, in PBEsol, then r²SCAN, 2 runs (264 atoms): 1,519 to 1,594 s each on 32 vCPUs (Intel Xeon)."]}